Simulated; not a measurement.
{"formula": "Sr2CaPd6Pt3", "space_group": "R-3m", "property": "relaxed structure and formation energy", "method": {"name": "r²SCAN", "program": "our DFT code", "known_error": "On alloys and other crystals with few anions or none in our tests, it missed measured formation enthalpies by 0.05 eV per atom and volumes by 1.5% on average. Its competing phases and elements may have used any of our builds. Put on one zero, their energies agreed within 0.13 meV per atom in nine of ten, but about one magnetic run in fifty ended in another state."}, "notes": ["A learned potential took the relaxation's first steps, and DFT finished it. No distortion of lower symmetry was looked for, except any that an order of spins or orbitals brings, so the crystal may be unstable against one.", "The values with spin–orbit coupling rest on a further run, with no atom moved. All the others leave it out. In our tests on six compounds, our DFT code and VASP differed by 0.01 eV per atom on average in the coupling's effect on the formation energy.", "The hull is built from a list of measured and predicted phases of these elements, in the same method. Most of those were relaxed by a learned potential and then loosely by DFT, which in a few left the potential's cell as it was.", "In our tests the cohesive energies of 22 transition metals missed by 0.4 eV per atom on average, and a compound carries its elements' errors in proportion.", "The states at the Fermi level are averaged over about 0.1 eV.", "A label such as Pt1 counts that element's sites, in the structure's order.", "The formation energy is relative to fcc Sr (ferromagnetic in r²SCAN, unlike the real metal; the moments lower that metal by about 8 meV per Sr atom), fcc Ca, fcc Pd (ferromagnetic in r²SCAN, unlike the real metal; the moments lower that metal by about 10 meV per Pd atom) and fcc Pt.", "Our list of phases has no other structure of this formula, so none was compared."], "structure": {"cell": {"a": 5.437, "c": 26.725}, "sites": [["Sr", "6c", 0, 0, 0.1395], ["Ca", "3a", 0, 0, 0], ["Pd", "18h", 0.1661, 0.8339, 0.2511], ["Pt", "3b", 0, 0, 0.5], ["Pt", "6c", 0, 0, 0.3322]], "relaxed_in": "r²SCAN", "before_relaxation": {"source": "a calculated one from the Open Quantum Materials Database", "space_group": "R-3m", "cell": {"a": 5.474, "c": 26.94}, "sites": [["Sr", "6c", 0, 0, 0.1398], ["Ca", "3a", 0, 0, 0], ["Pd", "18h", 0.1661, 0.8339, 0.251], ["Pt", "3b", 0, 0, 0.5], ["Pt", "6c", 0, 0, 0.3323]]}}, "values": {"formation_energy_eV_per_atom": -0.583, "energy_above_hull_meV_per_atom": 88, "cohesive_energy_eV_per_atom": 4.53, "band_gap_eV": 0.0, "states_at_fermi_level_per_eV_per_atom": 0.82, "unenhanced_sommerfeld_coefficient_mJ_per_K2_per_mol_of_atoms": 1.93, "density_g_per_cm3": 10.48, "volume_Å3_per_atom": 19.01, "magnetic_order": "none", "formation_energy_with_spin_orbit_eV_per_atom": -0.569, "band_gap_with_spin_orbit_eV": 0.0, "states_at_fermi_level_with_spin_orbit_per_eV_per_atom": 0.8, "dimensions_of_bonding": 3, "is_polar": false, "nearest_neighbours_Å": {"Pd–Pt": 2.67, "Sr–Pd": 3.12, "Ca–Pt": 3.14}, "neighbours": {"Sr": "9 Pd (6 at 3.12 and 3 at 3.37 Å), 3 Pt at 3.22 Å, 3 Sr at 3.46 Å and 1 Ca at 3.73 Å", "Ca": "6 Pt at 3.14 Å, 12 Pd at 3.50 Å and 2 Sr at 3.73 Å", "Pd": "3 Pt (1 at 2.67, 1 at 2.73 and 1 at 2.75 Å), 4 Pd (2 at 2.71 and 2 at 2.73 Å), 3 Sr (2 at 3.12 and 1 at 3.37 Å) and 2 Ca at 3.50 Å [icosahedron]", "Pt1": "6 Pd at 2.75 Å and 6 Sr at 3.22 Å [icosahedron]", "Pt2": "6 Pd (3 at 2.67 and 3 at 2.73 Å), 3 Ca at 3.14 Å and 3 Pt at 3.14 Å"}, "lowest_mixture_of_other_formulas": [{"formula": "Sr3Pd8Pt", "space_group": "R-3m", "share_of_atoms": 0.5, "formation_energy_eV_per_atom": -0.581, "structure_is_from": "OQMD"}, {"formula": "SrCa2Pd2Pt7", "space_group": "R-3m", "share_of_atoms": 0.333, "formation_energy_eV_per_atom": -0.831, "structure_is_from": "OQMD"}, {"formula": "SrCa2Pd8Pt", "space_group": "R-3m", "share_of_atoms": 0.167, "formation_energy_eV_per_atom": -0.618, "structure_is_from": "OQMD"}], "energy_above_that_mixture_meV_per_atom": 88}, "notes_on_the_results": {"notes": ["No lower state came from starting with parallel or opposed spins."]}, "run_times": {"relaxation_and_ground_state": ["The learned potential PET-MAD, first guess at the structure, which DFT may not use (12 atoms): 15 s on 4 vCPUs (AMD EPYC).", "Our DFT code, r²SCAN single point, 12 runs (12 atoms): from 14 s (196 k-points, light settings) to 47 s (196 k-points, spin-polarised, light settings) on 4 vCPUs (Intel Xeon), summing to 6.0 min.", "Our DFT code, r²SCAN single point, 5 runs (spin-polarised, light settings): from 16 s to 30 s (both of those: 12 atoms, 196 k-points) on 16 vCPUs (AMD EPYC), summing to 1.9 min.", "Our DFT code, r²SCAN relaxation (12 atoms, 196 k-points, 5 steps): 11 s on 16 vCPUs (Intel Xeon).", "Our DFT code, r²SCAN single point with band energies (12 atoms, 196 k-points, bands at 98 k-points): 8 s on 16 vCPUs (AMD EPYC).", "Our DFT code, r²SCAN single point with density of states (12 atoms, 108 k-points, 864-point k-mesh for the density of states): 16 s on 16 vCPUs (Intel Xeon).", "Our DFT code, r²SCAN+SOC single point with density of states (12 atoms, 108 k-points, 864-point k-mesh for the density of states): 22 s on 16 vCPUs (AMD EPYC).", "Together these used 71 vCPU-minutes."]}}